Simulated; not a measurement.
{"series": "Guests put into the same voids of amorphous Cu₅₀Zr₅₀, in which only the guest changes", "guest": "Hf", "host": "amorphous Cu₅₀Zr₅₀", "what": "One extra Hf atom, put in turn into each cell's roomiest void and the roomiest that lies 4.5 Å or more from that, and the lowest way that was found out of the place in which it comes to rest. That can be the site of a host atom, which it has pushed away. These are single hops, often uphill or with neighbours moving too, and not a path across the film.", "method": "Plane-wave PAW DFT in our DFT code, in neutral cells at the host's own lattice, with a Gaussian smearing of 0.1 eV and no vibrational terms. r²SCAN relaxed the atoms to about 0.025 eV/Å, and ran climbing-image elastic bands to 0.06, at the one k-point (¼, ¼, ¼) and without the program's default test that a top has only one unstable direction. Its energies are single points with a search for lower electronic states, on a shifted 2×2×2 mesh, with a smooth cutoff centred on 510 eV, and are extrapolated to no smearing. PBEsol and RPBE have the same structures, scaled to the host's volume in that functional, with no relaxation or search of their own, so a very low barrier can come out negative. They start from r²SCAN's state, or for a foreign guest from V to Ni afresh, with a moment on it.", "search": "The learned potential PET-MAD-S 1.6 let the guest fall, up to six times, to any lower state that it found within 2 Å or behind a barrier under 0.3 eV. It then pulled it in up to 16 directions until it rested in a well 2 Å or more away, and relaxed up to six of those paths. r²SCAN ran up to four of the lowest. From r²SCAN's start, another learned potential then made bands to up to 32 points around the guest, and r²SCAN ran up to three of the lowest. Where r²SCAN met a lower start, both searches proposed again from there, for up to six rounds in all. r²SCAN's lowest band from the last start that moves the guest 1.8 Å or more is given, with any that ends in a well preferred. In 1 of the voids a like guest's result pointed to a much lower path or site, so its path, or its whole structure with this guest in its place, was tried too, with more rounds from any lower start. ", "definitions": "The solution energy is the cell's with the guest, less the host's and that of an atom of the guest's element. Where the host relaxed to a lower state once the guest was taken out, that state is the reference (host_settled_by_eV). The barrier is the path's top over its start, and the top over the element is the sum of those two. Any settling of the glass along the path counts in its top and end. An element's reference is its crystal, relaxed in each functional: hexagonal close-packed Hf. A rate is (kT/h) exp(−barrier/kT), with that prefactor assumed, for a guest that is already at the start. It ignores the hop back, and so is no rate of diffusion. Neighbours lie within 0.45 Å of the sum of the two covalent radii. Charges and volumes are Bader's, and are null where the program warned of unstable basins at or beside the guest, and for Be, whose charges proved erratic. Moments are Hirshfeld's, and in a host that is otherwise no magnet a small one on the cell alone may be an artefact. atoms_near lists those within 3.6 Å of the guest, by their x, y and z from it in Å. band is at the one k-point, and gives each image's distance of the guest from its start in Å, and its energy in eV. Of the other bands, an unfinished one was usually stopped as too high, so its top is no saddle, and one to no well ends under 0.05 eV below its top. band's_warnings are the program's own codes. estimated_change_at_a_relaxed_volume_eV comes from the pressures and the bulk modulus, and isn't included in any value.", "lab_check": "This missed its check. In 16 scored cases in glasses of metals alone, the main method's mean barrier was on average 48% from the measured activation energy of diffusion (Hahn et al., 1987; Dörner and Mehrer, 1991; Sharma et al., 1994; Faupel et al., 2003; Rigoni et al., 2024), and too low in all, where our mark was 20%. So these single hops' barriers and rates shouldn't be taken for those of long-range diffusion. Changes between guests in one glass were off by a mean of 0.18 eV, or 65% of their measured size, and 8 of the 8 over 0.3 eV had the right sign. Ag's mean barrier in CuZr was 32% over a doubtful measurement that we had set aside beforehand. No solution energy was checked.", "known_errors": "Sites differ, so in nitrides and carbides a case's mean solution energy has a standard error of about 0.24 eV (34% of its typical size), and its mean barrier one of 0.23 eV (18%). In other hosts those are 0.16 eV (26%) and 0.18 eV (16%). A missed path leaves a barrier too high, and a missed site leaves a solution energy too high and usually its barrier too low. A settling of the glass that no run exposed counts as binding, and leaves a solution energy too low. The later rounds of the search lowered the first round's top by over 0.1 eV in 161 of 791 voids. In 5% of hops the motion across the top is chiefly the host's, so the barrier of the guest's own step may differ. In 15 cases, a search twice as hard from another seed moved 90 solution energies by a mean of 0.24 eV (31% of their mean size): 22 down and 14 up by over 0.1 eV, and at worst by 2.0. It moved 88 barriers by a mean of 0.29 eV (22% of their mean size): 22 down and 24 up by over 0.1 eV, and at worst by 2.5. It moved those 15 cases' mean barriers by a mean of 0.16 eV (12% of their mean size). Going from the one k-point to the mesh moved 1309 barriers of voids and vacancies by a mean of 0.05 eV (5% of their mean size), and a 3×3×3 mesh then moved 16 voids' barriers by a mean of 0.02 eV (1% of their mean size). VASP's r²SCAN, on the same structures, differed from 23 barriers by a mean of 0.005 eV (0.5% of their mean size). The test of a top's order left 13 voids' barriers unchanged, 12 of them in metallic glasses. Three more, in trial cells of nitrides, gave no comparison, as the repeat found a lower start. No larger cell was tried.", "the_host": {"cells": "3 periodic cells with no surface, chosen from four or five for a low energy and no strong Bragg peak, though so small a cell can be partly ordered or demixed. Learned potentials quenched them from the melt (NEP89, under 1 GPa, at about 1 and 6 K/ps). The learned PET-MAD-S 1.6 annealed each briefly and kept whichever of 530 or more local disturbances, swaps of unlike atoms among them, lowered it, and r²SCAN relaxed it to about zero stress. Such a glass can still settle further, and a deposited film can be more porous, less pure or crystalline.", "atoms_in_a_cell": {"Cu": 50, "Zr": 50}, "in_r²SCAN_without_spin": {"density_g_cm3": 7.39, "one_cell's_rough_bulk_modulus_GPa": 120, "states_at_the_Fermi_level_per_eV_and_atom": 0.82}}, "over_the_voids": {"solution_energy_eV": {"count": 6, "mean": {"r²SCAN": 0.79, "PBEsol": 0.77, "RPBE": 0.74}, "r²SCAN's_range": [0.61, 1.01], "r²SCAN's_standard_error": 0.06, "methods'_agreement_beyond_0.05_eV": {"on_each_member's_sign": {"agree": 6, "disagree": 0}, "on_each_pair's_order": {"agree": 10, "disagree": 0, "too_close_to_tell": 5}}}, "barrier_eV": {"count": 6, "mean": {"r²SCAN": 0.98, "PBEsol": 0.92, "RPBE": 0.92}, "r²SCAN's_range": [0.82, 1.43], "r²SCAN's_standard_error": 0.09, "methods'_agreement_beyond_0.05_eV": {"on_each_member's_sign": {"agree": 6, "disagree": 0}, "on_each_pair's_order": {"agree": 7, "disagree": 3, "too_close_to_tell": 5}}}, "top_over_the_element_eV": {"count": 6, "mean": {"r²SCAN": 1.77, "PBEsol": 1.7, "RPBE": 1.66}, "r²SCAN's_range": [1.43, 2.13], "r²SCAN's_standard_error": 0.1, "methods'_agreement_beyond_0.05_eV": {"on_each_member's_sign": {"agree": 6, "disagree": 0}, "on_each_pair's_order": {"agree": 10, "disagree": 3, "too_close_to_tell": 2}}}}, "voids": [{"cell": 1, "solution_energy_eV": {"r²SCAN": 0.74, "PBEsol": 0.67, "RPBE": 0.63}, "barrier_eV": {"r²SCAN": 1.0, "PBEsol": 0.88, "RPBE": 0.97}, "top_over_the_element_eV": {"r²SCAN": 1.74, "PBEsol": 1.55, "RPBE": 1.6}, "end_over_start_eV": {"r²SCAN": 0.3, "PBEsol": 0.39, "RPBE": 0.4}, "log10_of_the_hop's_rate_per_s": {"100 °C": {"r²SCAN": -0.6, "PBEsol": 1.0, "RPBE": -0.2, "spread": 1.6}, "400 °C": {"r²SCAN": 5.7, "PBEsol": 6.6, "RPBE": 5.9, "spread": 0.9}}, "in_r²SCAN": {"start's_distance_from_the_void_Å": 3.3, "at_the_start": {"neighbours": {"Cu": {"count": 4, "shortest_Å": 2.59, "mean_Å": 2.87}, "Zr": {"count": 8, "shortest_Å": 2.87, "mean_Å": 3.1}}, "charge_e": -0.02, "volume_Å³": 21.8, "moment_μB": 0.1, "cell's_moment_μB": 1.3, "atoms_near": "Cu -0.68 0.29 -2.48; Cu 1.76 0.40 -2.16; Cu 0.11 2.36 -1.56; Zr -2.08 1.87 0.64; Zr 1.50 -1.11 2.19; Zr 2.34 1.82 0.17; Zr -1.32 -2.35 1.30; Zr 0.02 -2.32 -1.89; Zr -2.81 -1.00 -1.23; Cu -1.21 -0.10 3.01; Zr 0.25 2.14 2.63; Zr 3.03 -1.46 -0.71"}, "host_atoms_displaced_over_1_Å_at_the_start": {"Cu": 1, "Zr": 2}, "rise_in_the_cell's_pressure_on_insertion_GPa": 1.6, "estimated_change_at_a_relaxed_volume_eV": {"solution_energy": -0.11, "barrier": -0.01}, "at_the_top": {"neighbours": {"Cu": {"count": 4, "shortest_Å": 2.58, "mean_Å": 3.13}, "Zr": {"count": 8, "shortest_Å": 2.86, "mean_Å": 3.13}}, "charge_e": -0.07, "volume_Å³": 23.2, "moment_μB": 0.1, "cell's_moment_μB": 1.1, "atoms_near": "Cu 0.65 1.04 -2.27; Zr -0.50 2.71 0.77; Zr 0.30 -2.05 2.00; Zr 1.63 -1.47 -1.88; Zr -2.29 -0.45 -1.90; Zr -2.20 0.22 2.08; Zr 2.54 0.09 1.75; Cu 0.21 0.83 3.10; Cu -1.28 2.60 -1.70; Zr -1.01 -3.09 -0.90; Cu -3.09 1.38 -0.18"}, "moving_most_across_the_top": "the guest", "at_the_end": {"neighbours": {"Cu": {"count": 4, "shortest_Å": 2.73, "mean_Å": 2.96}, "Zr": {"count": 9, "shortest_Å": 2.82, "mean_Å": 3.2}}, "charge_e": null, "moment_μB": 0.0}, "jump_Å": 3.23, "neighbours_left_behind": 7, "other_atoms_that_moved_over_1_Å": ["Zr 2.7"], "band": [[0.0, 0.0], [0.1, -0.03], [0.2, 0.06], [0.5, 0.27], [1.1, 0.86], [1.6, 0.95], [2.0, 0.92], [2.5], [2.8, 0.48], [3.0, 0.35], [3.2, 0.2]], "band's_warnings": ["neb_end_point"], "other_bands'_tops_eV": ["0.95", "1.00", "1.08 (unfinished)", "1.21 (unfinished)", "2.05 (unfinished)"], "moved_with_spin": false, "rise_in_the_cell's_pressure_from_start_to_top_GPa": 0.08}}, {"cell": 1, "took_the_site_of_a_host_atom": "Zr", "solution_energy_eV": {"r²SCAN": 0.7, "PBEsol": 0.61, "RPBE": 0.61}, "barrier_eV": {"r²SCAN": 1.43, "PBEsol": 1.42, "RPBE": 1.41}, "top_over_the_element_eV": {"r²SCAN": 2.13, "PBEsol": 2.02, "RPBE": 2.03}, "end_over_start_eV": {"r²SCAN": 1.31, "PBEsol": 1.25, "RPBE": 1.23}, "log10_of_the_hop's_rate_per_s": {"100 °C": {"r²SCAN": -6.4, "PBEsol": -6.2, "RPBE": -6.2, "spread": 0.2}, "400 °C": {"r²SCAN": 2.4, "PBEsol": 2.5, "RPBE": 2.6, "spread": 0.2}}, "in_r²SCAN": {"start's_distance_from_the_void_Å": 2.2, "at_the_start": {"neighbours": {"Cu": {"count": 8, "shortest_Å": 2.61, "mean_Å": 2.88}, "Zr": {"count": 7, "shortest_Å": 3.2, "mean_Å": 3.32}}, "charge_e": 1.2, "volume_Å³": 16.7, "moment_μB": 0.0, "cell's_moment_μB": 1.6, "atoms_near": "Cu -1.63 0.50 -1.97; Cu 0.09 -1.34 2.26; Cu 0.04 -2.65 0.14; Cu 0.32 2.37 -1.37; Cu 2.08 -1.41 -1.40; Cu -0.13 -2.17 -2.26; Cu -3.17 0.40 -0.06; Zr 2.88 1.19 -0.74; Cu -0.13 1.07 3.03; Zr 2.68 -1.40 1.10; Zr 1.09 2.69 1.38; Zr 0.85 0.37 -3.23; Zr -2.28 -0.32 2.46; Zr -2.13 2.29 1.31; Zr -2.54 -2.12 -1.02"}, "host_atoms_displaced_over_1_Å_at_the_start": {"Cu": 1, "Zr": 4}, "rise_in_the_cell's_pressure_on_insertion_GPa": 1.57, "estimated_change_at_a_relaxed_volume_eV": {"solution_energy": -0.11, "barrier": -0.03}, "at_the_top": {"neighbours": {"Cu": {"count": 5, "shortest_Å": 2.57, "mean_Å": 2.83}, "Zr": {"count": 8, "shortest_Å": 2.87, "mean_Å": 3.22}}, "charge_e": 0.63, "volume_Å³": 18.6, "moment_μB": 0.1, "cell's_moment_μB": 0.6}, "moving_most_across_the_top": "Cu, 2.6 Å from the guest", "at_the_end": {"neighbours": {"Cu": {"count": 5, "shortest_Å": 2.62, "mean_Å": 2.92}, "Zr": {"count": 7, "shortest_Å": 2.85, "mean_Å": 3.05}}, "charge_e": 0.39, "volume_Å³": 19.7, "moment_μB": 0.0}, "jump_Å": 2.71, "neighbours_left_behind": 7, "other_atoms_that_moved_over_1_Å": ["Zr 2.8", "Zr 2.4", "Cu 2.0", "Zr 2.0", "Zr 1.5", "Zr 1.5", "Cu 1.4", "Zr 1.2", "Zr 1.0", "Cu 1.0", "Cu 1.0"], "band": [[0.0, 0.0], [0.1, 0.1], [0.1, 0.3], [0.3, 0.47], [0.5, 0.68], [0.9, 1.18], [1.3, 1.35], [1.8, 1.39], [2.0, 1.49], [2.4, 1.5], [2.7, 1.37]], "other_bands'_tops_eV": ["1.72", "1.78", "2.05 (unfinished)"], "moved_with_spin": false, "rise_in_the_cell's_pressure_from_start_to_top_GPa": 0.2}}, {"cell": 2, "took_the_site_of_a_host_atom": "Zr", "solution_energy_eV": {"r²SCAN": 1.01, "PBEsol": 0.99, "RPBE": 0.96}, "barrier_eV": {"r²SCAN": 0.92, "RPBE": 0.65}, "top_over_the_element_eV": {"r²SCAN": 1.94, "PBEsol": 1.68, "RPBE": 1.61}, "end_over_start_eV": {"r²SCAN": -0.14, "PBEsol": -0.1, "RPBE": -0.08}, "log10_of_the_hop's_rate_per_s": {"100 °C": {"r²SCAN": 0.4, "PBEsol": 3.6, "RPBE": 4.1, "spread": 3.7}, "400 °C": {"r²SCAN": 6.2, "PBEsol": 8.0, "RPBE": 8.3, "spread": 2.1}}, "in_r²SCAN": {"start's_distance_from_the_void_Å": 2.6, "at_the_start": {"neighbours": {"Cu": {"count": 7, "shortest_Å": 2.62, "mean_Å": 2.84}, "Zr": {"count": 8, "shortest_Å": 3.08, "mean_Å": 3.38}}, "charge_e": null, "moment_μB": 0.0, "cell's_moment_μB": 1.8, "atoms_near": "Cu 0.90 -2.38 -0.63; Cu -0.37 0.94 2.43; Cu -1.50 -2.23 0.26; Cu 0.59 1.97 -1.83; Cu -0.20 2.89 0.78; Cu -2.80 -0.58 -1.11; Zr -2.27 2.02 -0.50; Zr 2.75 0.39 -1.35; Cu 2.05 0.23 2.36; Zr 0.06 -1.91 2.57; Zr 2.30 2.22 0.68; Zr -1.29 0.39 -3.01; Zr -2.91 -0.41 1.75"}, "host_atoms_displaced_over_1_Å_at_the_start": {"Cu": 1, "Zr": 3}, "rise_in_the_cell's_pressure_on_insertion_GPa": 1.51, "estimated_change_at_a_relaxed_volume_eV": {"solution_energy": -0.11, "barrier": 0.0}, "at_the_top": {"neighbours": {"Cu": {"count": 8, "shortest_Å": 2.56, "mean_Å": 2.81}, "Zr": {"count": 5, "shortest_Å": 2.98, "mean_Å": 3.2}}, "charge_e": 1.16, "volume_Å³": 16.3, "moment_μB": 0.0, "cell's_moment_μB": 2.0, "atoms_near": "Cu -1.00 2.21 0.83; Cu 0.51 -1.79 -1.90; Cu -1.96 -1.24 -1.43; Cu 1.33 -0.96 2.19; Cu 1.76 2.07 0.56; Cu -1.73 0.21 2.17; Zr 2.79 -0.75 -0.73; Cu 0.22 2.71 -1.26; Zr -0.21 0.56 -2.98; Zr -0.96 -2.37 1.85; Cu 1.45 -2.87 0.61; Zr -3.19 0.73 0.03; Zr 0.66 1.36 3.20"}, "moving_most_across_the_top": "Zr, 5.3 Å from the guest", "at_the_end": {"neighbours": {"Cu": {"count": 9, "shortest_Å": 2.58, "mean_Å": 2.92}, "Zr": {"count": 7, "shortest_Å": 3.1, "mean_Å": 3.3}}, "charge_e": 1.1, "volume_Å³": 16.9, "moment_μB": 0.0}, "jump_Å": 3.25, "neighbours_left_behind": 7, "other_atoms_that_moved_over_1_Å": ["Zr 3.6", "Zr 3.2", "Zr 3.0", "Zr 2.7", "Zr 2.5"], "band": [[0.0, 0.0], [0.2, 0.3], [0.3, 0.43], [0.4, 0.5], [1.5, 0.09], [2.0, 0.34], [2.1, 0.93], [2.4, 0.78], [2.6, 0.82], [3.2, 0.19], [3.2, -0.14]], "other_bands'_tops_eV": ["1.02", "1.47 (unfinished)", "2.40 (unfinished)"], "moved_with_spin": false, "rise_in_the_cell's_pressure_from_start_to_top_GPa": -0.03}}, {"cell": 2, "took_the_site_of_a_host_atom": "Cu", "solution_energy_eV": {"r²SCAN": 0.91, "PBEsol": 0.95, "RPBE": 0.91}, "barrier_eV": {"r²SCAN": 0.88, "PBEsol": 0.78}, "top_over_the_element_eV": {"r²SCAN": 1.79, "PBEsol": 1.73, "RPBE": 1.67}, "end_over_start_eV": {"PBEsol": 0.84, "RPBE": 0.82}, "log10_of_the_hop's_rate_per_s": {"100 °C": {"r²SCAN": 1.0, "PBEsol": 2.4, "RPBE": 2.7, "spread": 1.7}, "400 °C": {"r²SCAN": 6.6, "PBEsol": 7.3, "RPBE": 7.5, "spread": 0.9}}, "in_r²SCAN": {"start's_distance_from_the_void_Å": 1.2, "at_the_start": {"neighbours": {"Cu": {"count": 9, "shortest_Å": 2.62, "mean_Å": 2.86}, "Zr": {"count": 6, "shortest_Å": 3.02, "mean_Å": 3.22}}, "charge_e": null, "moment_μB": 0.0, "cell's_moment_μB": 1.1, "atoms_near": "Cu 1.68 -0.12 -2.00; Cu 0.01 2.59 0.79; Cu -2.22 1.04 1.18; Cu -2.18 -1.61 0.54; Cu -1.57 2.17 -0.79; Cu 0.06 -2.71 0.96; Cu -2.51 0.00 -1.43; Zr -0.54 -0.87 2.85; Zr -0.61 -2.25 -1.98; Cu 2.16 -1.10 1.91; Zr 0.67 2.36 -2.06; Cu -0.59 0.29 -3.20; Zr 2.92 1.46 0.05; Zr 1.43 1.58 2.57; Zr 2.44 -2.28 -0.61"}, "host_atoms_displaced_over_1_Å_at_the_start": {"Cu": 1, "Zr": 1}, "rise_in_the_cell's_pressure_on_insertion_GPa": 1.67, "estimated_change_at_a_relaxed_volume_eV": {"solution_energy": -0.13, "barrier": -0.04}, "at_the_top": {"neighbours": {"Cu": {"count": 7, "shortest_Å": 2.58, "mean_Å": 2.67}, "Zr": {"count": 5, "shortest_Å": 2.89, "mean_Å": 3.27}}, "charge_e": 1.08, "volume_Å³": 16.2, "moment_μB": 0.0, "cell's_moment_μB": 1.1, "atoms_near": "Cu -1.06 2.33 -0.29; Cu 2.25 -0.35 -1.34; Cu -1.53 1.13 1.83; Cu -1.36 -1.91 1.31; Cu -2.26 0.54 -1.36; Cu 0.65 2.18 1.46; Cu 0.09 -0.32 -2.69; Zr 0.39 -2.76 -0.78; Zr 0.63 -0.73 2.80; Zr 1.40 2.26 -1.39"}, "moving_most_across_the_top": "Cu, 2.7 Å from the guest", "at_the_end": {"neighbours": {"Cu": {"count": 8, "shortest_Å": 2.48, "mean_Å": 2.85}, "Zr": {"count": 7, "shortest_Å": 2.99, "mean_Å": 3.29}}, "charge_e": 1.09, "volume_Å³": 16.3, "moment_μB": 0.0}, "jump_Å": 2.52, "neighbours_left_behind": 6, "other_atoms_that_moved_over_1_Å": ["Cu 2.2", "Zr 1.6", "Cu 1.6", "Zr 1.5", "Cu 1.3", "Cu 1.1"], "band": [[0.0, 0.0], [0.1, 0.02], [0.3, 0.1], [0.5, 0.38], [0.8, 0.76], [1.1, 0.9], [1.4, 0.88], [1.7, 0.84], [2.0, 0.85], [2.2, 0.87], [2.5, 0.82]], "other_bands'_tops_eV": ["1.69 (unfinished)", "2.00 (unfinished)"], "proposed_paths_that_gave_no_band": 1, "moved_with_spin": false, "rise_in_the_cell's_pressure_from_start_to_top_GPa": 0.25}}, {"cell": 3, "took_the_site_of_a_host_atom": "Cu", "solution_energy_eV": {"r²SCAN": 0.61, "PBEsol": 0.58, "RPBE": 0.6}, "barrier_eV": {"r²SCAN": 0.82, "PBEsol": 0.85}, "top_over_the_element_eV": {"r²SCAN": 1.43, "PBEsol": 1.43, "RPBE": 1.43}, "end_over_start_eV": {"r²SCAN": 0.65, "PBEsol": 0.75, "RPBE": 0.67}, "log10_of_the_hop's_rate_per_s": {"100 °C": {"r²SCAN": 1.8, "PBEsol": 1.5, "RPBE": 1.7, "spread": 0.3}, "400 °C": {"r²SCAN": 7.0, "PBEsol": 6.8, "RPBE": 6.9, "spread": 0.2}}, "in_r²SCAN": {"start's_distance_from_the_void_Å": 1.6, "at_the_start": {"neighbours": {"Cu": {"count": 7, "shortest_Å": 2.68, "mean_Å": 2.96}, "Zr": {"count": 7, "shortest_Å": 2.87, "mean_Å": 3.11}}, "charge_e": 0.75, "volume_Å³": 18.0, "moment_μB": 0.0, "cell's_moment_μB": 1.6}, "host_atoms_displaced_over_1_Å_at_the_start": {"Cu": 2}, "rise_in_the_cell's_pressure_on_insertion_GPa": 1.62, "estimated_change_at_a_relaxed_volume_eV": {"solution_energy": -0.12, "barrier": -0.03}, "at_the_top": {"neighbours": {"Cu": {"count": 4, "shortest_Å": 2.5, "mean_Å": 2.85}, "Zr": {"count": 8, "shortest_Å": 2.83, "mean_Å": 3.13}}, "charge_e": 0.31, "volume_Å³": 20.1, "moment_μB": 0.0, "cell's_moment_μB": 0.9, "atoms_near": "Cu 1.19 -1.08 1.91; Cu -0.91 -2.40 0.88; Zr -1.82 -1.40 -1.65; Zr 1.35 2.11 -1.32; Zr 0.79 2.05 1.82; Cu -1.32 1.54 -2.01; Zr 1.82 -2.34 -0.84; Zr -2.94 1.17 0.20; Zr 0.45 -0.56 -3.22; Cu -0.95 3.18 -0.01; Zr -1.18 -0.02 3.27; Zr 3.42 0.33 0.71"}, "moving_most_across_the_top": "the guest", "at_the_end": {"neighbours": {"Cu": {"count": 3, "shortest_Å": 2.58, "mean_Å": 2.93}, "Zr": {"count": 9, "shortest_Å": 2.76, "mean_Å": 3.12}}, "charge_e": -0.06, "volume_Å³": 21.9, "moment_μB": 0.0, "cell's_moment_μB": 0.1}, "jump_Å": 2.75, "neighbours_left_behind": 8, "other_atoms_that_moved_over_1_Å": ["Zr 2.4", "Cu 2.4", "Cu 2.3", "Cu 2.3", "Cu 1.9", "Cu 1.5", "Zr 1.5", "Zr 1.4", "Zr 1.2"], "band": [[0.0, 0.0], [0.2, 0.2], [0.4, 0.39], [0.4, 0.53], [0.4, 0.52], [0.3, 0.49], [0.8], [1.0, 0.68], [1.1, 0.49], [2.2, 0.57], [2.8, 0.5]], "band's_warnings": ["neb_end_point"], "other_bands'_tops_eV": ["1.02", "1.97", "1.85 (unfinished)", "2.46 (unfinished)", "2.66 (unfinished)"], "moved_with_spin": false, "rise_in_the_cell's_pressure_from_start_to_top_GPa": 0.17}}, {"cell": 3, "took_the_site_of_a_host_atom": "Zr", "doubts": ["Some of these results are doubtful; see the notes after them."], "barrier_eV": {"PBEsol": 0.92, "RPBE": 0.9}, "end_over_start_eV": {"PBEsol": -0.09, "RPBE": 0.04}, "log10_of_the_hop's_rate_per_s": {"100 °C": {"r²SCAN": 1.7, "PBEsol": 0.4, "RPBE": 0.7, "spread": 1.3}, "400 °C": {"r²SCAN": 6.9, "PBEsol": 6.2, "RPBE": 6.4, "spread": 0.7}}, "in_r²SCAN": {"start's_distance_from_the_void_Å": 2.3, "at_the_start": {"neighbours": {"Cu": {"count": 7, "shortest_Å": 2.6, "mean_Å": 2.89}, "Zr": {"count": 7, "shortest_Å": 2.89, "mean_Å": 3.13}}, "charge_e": 0.52, "volume_Å³": 18.8, "moment_μB": 0.0, "cell's_moment_μB": 0.5}, "host_atoms_displaced_over_1_Å_at_the_start": {"Cu": 3, "Zr": 3}, "rise_in_the_cell's_pressure_on_insertion_GPa": 1.72, "estimated_change_at_a_relaxed_volume_eV": {"solution_energy": -0.13, "barrier": -0.05}, "at_the_top": {"neighbours": {"Cu": {"count": 6, "shortest_Å": 2.55, "mean_Å": 2.76}, "Zr": {"count": 8, "shortest_Å": 2.61, "mean_Å": 3.24}}, "charge_e": null, "moment_μB": 0.0, "cell's_moment_μB": 1.1}, "moving_most_across_the_top": "Zr, 2.6 Å from the guest", "at_the_end": {"neighbours": {"Cu": {"count": 7, "shortest_Å": 2.62, "mean_Å": 2.84}, "Zr": {"count": 6, "shortest_Å": 2.88, "mean_Å": 3.09}}, "charge_e": null, "moment_μB": 0.1, "cell's_moment_μB": 0.8}, "jump_Å": 3.15, "neighbours_left_behind": 9, "other_atoms_that_moved_over_1_Å": ["Cu 3.3", "Cu 3.0", "Zr 2.8", "Zr 1.5", "Cu 1.2", "Zr 1.1"], "band": [[0.0, 0.0], [0.2, 0.36], [0.4, 0.43], [1.2, 0.51], [1.7, 0.47], [2.2, 0.78], [1.6, 0.38], [1.6, 0.25], [2.7], [3.1, 0.33], [3.1, -0.05]], "other_bands'_tops_eV": ["1.27", "1.56 (unfinished)", "1.91 (unfinished)", "2.09 (unfinished)", "2.54 (unfinished)"], "moved_with_spin": false, "rise_in_the_cell's_pressure_from_start_to_top_GPa": 0.27}, "notes_on_the_results": {"doubts": ["The motion across the top is chiefly that of other atoms, so the barrier of the hopping atom's own step may differ."]}}], "run_times": ["a search for paths on the learned potential PET-MAD-S 1.6 (101 atoms): 3,090 s on 16 vCPUs (AMD EPYC).", "r²SCAN relaxations and elastic bands in our DFT code, for a guest in a void, 12 runs (101 atoms): 36 to 169 s each on one H100.", "searches for saddles and their ends with a learned potential, and not DFT, 6 runs (101 atoms): 27 to 114 s each on one shared H100.", "searches for lower electronic states, and single points in r²SCAN, PBEsol and RPBE, in our DFT code, 7 runs (100 to 101 atoms): 48 to 281 s each on one H100.", "r²SCAN relaxation of an element's crystal in our DFT code (2 atoms): 15 s on 8 vCPUs (AMD EPYC).", "PBEsol relaxation of an element's crystal in our DFT code (2 atoms): 10 s on 8 vCPUs (AMD EPYC).", "RPBE relaxation of an element's crystal in our DFT code (2 atoms): 11 s on 8 vCPUs (AMD EPYC).", "searches for lower electronic states, and single points in r²SCAN, PBEsol and RPBE, in our DFT code, 2 runs (100 atoms): 63 to 140 s each on one H200."]}